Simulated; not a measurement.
{"formula": "Zn2CoTeO6", "space_group": "C2/c", "property": "magnetic ground state among collinear orders", "method": {"name": "r²SCAN+U (U = 2.3 eV on Co)", "program": "dft", "known_error": "On oxides and halides with a U in our tests, it told rightly whether a magnet has a net moment or is an antiferromagnet in 158 of 184, missed measured ordered moments by 0.3 μB on average, and gave an order to 10 of 11 that really have none. Its competing phases and elements may have used one too. Put on one zero, their energies agreed within 0.13 meV per atom in nine of ten, but about one magnetic run in fifty ended in another state."}, "notes": ["The moments are spins alone, and a site's is that within a sphere whose radius is about 0.4 of its atom's shortest bond.", "A label such as O1 counts that element's sites, in the structure's order.", "The values with spin–orbit coupling rest on a further run, with no atom moved and the spins started along c. All the others leave it out.", "In our tests on oxides, the gap in r²SCAN with a U missed measured ones by 0.5 eV on average, and was about as often too wide as too narrow."], "caution": "Some of these results are doubtful; see the notes after them.", "values": {"magnetic_order": "antiferromagnetic", "kind_of_order_is_decided_in_this_method": false, "net_moment_μB_per_formula_unit": 0.0, "site_moments_μB": {"Co": [2.6, -2.6], "O1": [0.04, -0.04], "O2": [0.06, -0.06]}, "with_spin_orbit": {"sizes_of_spin_moments_μB": {"Co": 2.6}}, "without_it_on_the_same_k_points": {"sizes_of_spin_moments_μB": {"Co": 2.6}}, "list_of_orders": [{"order": "the ground state's order (spins opposed in none of the Co–Co pairs at 3.10 Å, all at 5.96 Å and all at 6.60 Å)", "energy_meV_per_magnetic_atom": -0.3}, {"order": "spins opposed in none of the Co–Co pairs at 3.10 Å, half at 5.96 Å and half at 6.60 Å", "energy_meV_per_magnetic_atom": -0.3}, {"order": "parallel spins", "energy_meV_per_magnetic_atom": 0}, {"order": "spins opposed in half of the Co–Co pairs at 3.10 Å, all at 5.96 Å and half at 6.60 Å", "energy_meV_per_magnetic_atom": 1.5}, {"order": "spins opposed in all of the Co–Co pairs at 3.10 Å, all at 5.96 Å and none at 6.60 Å", "energy_meV_per_magnetic_atom": 3.6}]}, "structure": {"cell": {"a": 9.621, "b": 9.029, "c": 5.34, "beta": 97.7}, "sites": [["Zn", "8f", 0.1852, 0.0965, 0.301], ["Co", "4e", 0, 0.413, 0.25], ["Te", "4e", 0, 0.7626, 0.25], ["O", "8f", 0.1041, 0.251, 0.0804], ["O", "8f", 0.1093, 0.4014, 0.6266], ["O", "8f", 0.1265, 0.0939, 0.6408]], "relaxed_in": "r²SCAN+U (U = 2.3 eV on Co)", "starting_structure": "a calculated one from the Alexandria database"}, "ground_state": {"method": "r²SCAN+U", "program": "dft", "energy_above_hull_meV_per_atom": 0}, "notes_on_the_results": {"notes": ["By their coarse meshes of k-points, the list's energies can be several meV off.", "The magnetic order is undecided, since the lowest states are too close to rank with confidence. One of them has a net moment of 3.0 μB per formula unit, and the values are for another. Spins are parallel out to 5.34 Å, and opposed in all of the Co–Co pairs at 5.96 Å and in all at 6.51 Å. The spins form alternating (100) layers, 4.8 Å apart.", "This is the lowest state found from 11 collinear starts. The list's distances and energies, per Co, are from rougher runs with fewer k-points, on the structure relaxed from parallel spins. With the full k-points, and relaxed only where that promised a gain, this state lies 0.3 meV per Co below parallel spins. Relaxing this order promised next to no gain, so its structure is the one to which the parallel start relaxed. In the rougher runs, an opposed order at +1.5 meV per Co has a gap in r²SCAN+U that is 0.08 eV wider than parallel spins'. The list leaves out further states, from +1.7 up.", "The electrons with a U may settle in several states, and this is the lowest that a search found in this cell. A run that starts from free atoms' orbitals, with high parallel spins, ends instead in another insulating state. That lies 12 meV per atom above the lowest state that a search of the orbitals finds, with both on a starting guess that a learned potential had relaxed and DFT hadn't."]}}